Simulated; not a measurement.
{"property": "formation energy and charge levels of a defect in a 2D semiconductor or insulator", "host": "monolayer WSe₂ (2H) under 2% biaxial compression", "formula": "WSe2", "defect": "an adatom of Hf", "symbol": "Hf_ad", "series": ["Adatoms on monolayer WSe₂ under 2% biaxial compression, with what is put in changing", "Hf_ad in monolayer WSe₂, with the biaxial strain changing"], "method": "Plane-wave PAW DFT in our DFT code, on a free-standing monolayer that repeats only in its plane, with no symmetry and no vibrations. r²SCAN+rVV10 made 98 rough relaxations in a cell of 48 sites at one k-point, from different sites, remade bonds, random moves and net spins, and from the lowest neutral shapes among 120 relaxations in a learned potential. The search had no starts from the learned potential PET-MAD. In 3,051 other cases its starts gave a neutral form over 0.1 eV (4% of a typical gap) below the other first starts' in 1.0%, and such a form of another defect in 2.4%. That test covered only neutral states. r²SCAN+rVV10 relaxed the lowest few at each charge in the main cell of 108 sites at Γ, and HSE06, which has no dispersion here, relaxed the lowest few of those, and each charge's shape at the next. r²SCAN+rVV10 also tried HSE06's lowest. rev-vdW-DF2 relaxed only r²SCAN+rVV10's lowest, or failing that HSE06's. Each of these three functionals has its own lattice, which is strained and held. Forces were brought under 0.025 eV/Å. The charges from −2 to +2 were tried. The screened hybrid is a single point on HSE06's structure. It is r²SCAN with a share of exact exchange that follows the sheet's calculated screening, from 7% at short range to 100% at long range. Spin–orbit coupling is only in the values that name it, which are single points with any moment along the normal. Each listed charge's lowest state in the main cell was tested by our DFT code's search for lower electronic states. A charged cell is corrected to a lone defect by our own form of the dielectric-slab correction (after Komsa and others, Phys. Rev. X 4, 031044), with r²SCAN+rVV10's static polarisabilities and the far atoms' potentials.", "lab_check_and_known_error": "This kind missed its lab check for levels, sites and ionisation energies, and passed it for the type of doping. The levels were measured by tunnelling in Mo and W dichalcogenides on substrates, while these sheets are free, and are themselves uncertain by 0.1 to 0.35 eV. With spin–orbit shifts added, HSE06's one-electron levels missed 21 measured depths by 0.30 eV on average (14% of the gap, against a mark of 10%), mostly by being shallower, and ordered 87% of clearly different pairs rightly. Its charge transition levels missed 12 by 0.29 eV (15%), the screened hybrid's by 0.27 (14%), and both ordered only 55% rightly. HSE06 had the measured type of doping in 24 of 26 cases, and the site, shape or spin in 10 of 14, some of them measured on thicker crystals, and two hosts' ionisation energies missed by 3% on average. Before doubtful measurements were set aside those were 25 of 29, 10 of 15 and, for three hosts, 6%. No formation energy was checked against a measurement. In r²SCAN+rVV10, and mostly in Mo and W dichalcogenides, a cell about twice as large moved formation energies and levels by 0.02 eV on average (under 1% of the mean energy or gap), though a shallow carrier's can move by 0.2. In that functional VASP repeated 49 formation energies to 0.02 eV on average (0.7% of their mean size), and 99 levels to under 0.01 eV (0.3% of the gap). In 59 cases from across this kind, a search with three times the starts found an HSE06 state that was over 0.1 eV lower (4% of a typical gap) at 10 of 195 charges, by up to 0.85 eV, though at none in a Mo or W dichalcogenide.", "definitions": "A defect counts as named while its guests stay near their sites and no other atom leaves its own by most of a bond. Other defects of the same atoms, such as swaps, weren't searched in full. Charge transition levels are thermodynamic, between the lowest shapes and spins found at each charge, and include the weakly screened energy of charging a sheet in vacuum. Of the band gaps, only the screened hybrid's and G₀W₀'s have that energy too, so a level just beyond another method's edge (a negative depth) can be inside a free sheet's gap. The screened hybrid's depths can be a few tenths of an eV too large, as its gap is mostly wider than G₀W₀'s and lacks spin–orbit coupling. A substrate or a dielectric would narrow the gap, and make donors and acceptors shallower. A carrier spreads over the cell if its mean weight on the outer half of the atoms is over 60% of that on all. A charge that is only such a carrier isn't counted, and a method that doesn't hold a charge has no value for its levels. A defect that is positive at mid-gap acts as a donor, and one that is negative as an acceptor, while a neutral one may still be a deep trap. There two charges are given where a level lies within 0.1 eV, and a neutral defect's spread carrier counts as given up. The screening length is 2π times the in-plane polarisability. One-electron levels are Kohn–Sham eigenvalues above that method's valence band, aligned by the far atoms with no charge correction. They're among the ten bands on either side of the last filled one, less those that spread over the cell. Without spin or spin–orbit coupling each holds two electrons. HSE06's solid reservoirs have r²SCAN+rVV10's cells, which are scaled to its own minimum unless they hold layers, chains or molecules. In a limit that is rich in one of the host's elements, the monolayer sets the other's, and no further compound is considered. A method in which the monolayer is unstable against its elements has no such limits. Heights count from the bent sheet, and nearest atoms are in Å from the defect's middle, with z along the normal. Moments are Hirshfeld's. A small v is a vacancy.", "notes": ["In HSE06 and r²SCAN+rVV10 neutral Hf_ad is metastable, since the same atoms are lower as another defect, which is described at the end. No barrier between them was calculated, and no other neutral value is of that form.", "Hf_ad(-1) is counted, in r²SCAN+rVV10 and the runs that start from it, with a net spin of 5 μB.", "Hf_ad(-1) has another spin within 0.05 eV in HSE06, so its spin is undecided.", "In HSE06 the level to the charge -2 lies well inside the conduction band, and isn't listed.", "In the screened hybrid the charge -1 is stable over less than 0.15 eV, which is within the method's error."], "host_values": {"lattice_constants_Å": {"HSE06": [3.221], "r²SCAN+rVV10": [3.233], "rev-vdW-DF2": [3.238]}, "bonds_in_HSE06_Å": {"W–Se": [2.51]}, "band_gap_eV": {"HSE06": 2.15, "screened hybrid": 2.67, "r²SCAN+rVV10": 1.77, "rev-vdW-DF2": 1.55, "r²SCAN+rVV10 with spin–orbit coupling": 1.42}, "valence_band_from_the_vacuum_eV": {"HSE06": -5.4, "screened hybrid": -5.7, "r²SCAN+rVV10": -5.26, "rev-vdW-DF2": -5.24, "r²SCAN+rVV10 with spin–orbit coupling": -5.03}, "static_screening_length_in_r²SCAN+rVV10_Å": 43.5, "formation_energy_eV_per_formula_unit": {"HSE06": -1.9, "r²SCAN+rVV10": -1.58, "rev-vdW-DF2": -1.44}}, "formation_energy_when_neutral_eV": {"caution": "Some of these results are doubtful; see the notes after them.", "from hcp Hf": {"HSE06": 4.97, "r²SCAN+rVV10": 4.93, "rev-vdW-DF2": 4.69}, "notes_on_the_results": {"caution": ["At the charge 0 the same atoms were 2.8 eV lower as another defect, in HSE06, which isn't counted."]}}, "energy_released_as_the_free_neutral_atom_joins_the_sheet_eV": {"HSE06": 1.14, "r²SCAN+rVV10": 1.75, "rev-vdW-DF2": 1.79}, "charge_with_the_Fermi_level_at_mid_gap": {"HSE06": "+1", "screened hybrid": "+1", "r²SCAN+rVV10": "+1", "rev-vdW-DF2": "0"}, "charges_stable_within_the_gap": {"HSE06": [1, 0], "screened hybrid": [1, 0, -1]}, "charge_transition_levels": [{"transition": "(+2/+1)", "from_the_vacuum_eV": {"HSE06": -5.87, "screened hybrid": -5.94, "r²SCAN+rVV10": -5.96, "rev-vdW-DF2": -5.94, "r²SCAN+rVV10 with spin–orbit coupling": -5.94}, "above_the_valence_band_eV": {"HSE06": -0.46, "screened hybrid": -0.24, "r²SCAN+rVV10": -0.69, "rev-vdW-DF2": -0.7, "r²SCAN+rVV10 with spin–orbit coupling": -0.91}, "below_the_conduction_band_eV": {"HSE06": 2.61, "screened hybrid": 2.91, "r²SCAN+rVV10": 2.46, "rev-vdW-DF2": 2.25, "r²SCAN+rVV10 with spin–orbit coupling": 2.34}}, {"transition": "(+1/0)", "caution": "Some of these results are doubtful; see the notes after them.", "from_the_vacuum_eV": {"HSE06": -4.21, "screened hybrid": -4.2, "r²SCAN+rVV10": -4.27, "rev-vdW-DF2": -4.62, "r²SCAN+rVV10 with spin–orbit coupling": -4.27}, "above_the_valence_band_eV": {"HSE06": 1.2, "screened hybrid": 1.5, "r²SCAN+rVV10": 1.0, "rev-vdW-DF2": 0.61, "r²SCAN+rVV10 with spin–orbit coupling": 0.75}, "below_the_conduction_band_eV": {"HSE06": 0.96, "screened hybrid": 1.17, "r²SCAN+rVV10": 0.77, "rev-vdW-DF2": 0.93, "r²SCAN+rVV10 with spin–orbit coupling": 0.67}, "notes_on_the_results": {"caution": ["At the charge 0 the same atoms were 2.8 eV lower as another defect, in HSE06, which isn't counted."]}}, {"transition": "(0/-1)", "caution": "Some of these results are doubtful; see the notes after them.", "from_the_vacuum_eV": {"HSE06": -3.09, "screened hybrid": -3.18, "r²SCAN+rVV10": -3.37, "rev-vdW-DF2": -3.38, "r²SCAN+rVV10 with spin–orbit coupling": -3.39}, "above_the_valence_band_eV": {"HSE06": 2.31, "screened hybrid": 2.52, "r²SCAN+rVV10": 1.9, "rev-vdW-DF2": 1.86, "r²SCAN+rVV10 with spin–orbit coupling": 1.63}, "below_the_conduction_band_eV": {"HSE06": -0.16, "screened hybrid": 0.14, "r²SCAN+rVV10": -0.13, "rev-vdW-DF2": -0.31, "r²SCAN+rVV10 with spin–orbit coupling": -0.21}, "notes_on_the_results": {"caution": ["At the charge -1, r²SCAN+rVV10 has another shape or spin than HSE06, and rev-vdW-DF2 starts from that. At the charge 0 the same atoms were 2.8 eV lower as another defect, in HSE06, which isn't counted."]}}], "agreement_of_the_methods": "HSE06, r²SCAN+rVV10 and rev-vdW-DF2 agree on the sign of the formation energy from the elements, and span 0.28 eV, or 6% of the largest. HSE06, screened hybrid, r²SCAN+rVV10 and rev-vdW-DF2 disagree on its charge at mid-gap. From the vacuum, the 4 functionals' (+2/+1) levels span 0.09 eV, or 4% of HSE06's gap. From the vacuum, the 4 functionals' (+1/0) levels span 0.42 eV, or 20% of HSE06's gap. From the vacuum, the 4 functionals' (0/-1) levels span 0.29 eV, or 13% of HSE06's gap.", "states": [{"charge": 2, "method": "HSE06", "net_spin_μB": 2, "structure": "One Hf lies 1.66 Å beyond the sheet's outer plane of atoms, in line with a site of W along the normal, with 3 Se at 2.55 Å and 1 W at 3.33 Å.", "largest_moments_μB": ["Hf 1.49", "Se 0.06", "Se 0.06", "Se 0.06", "W 0.06"], "Bader_charges_e": ["Hf +1.42"], "one_electron_levels_in_the_gap_eV": {"HSE06": ["0.04 (×2): up, filled, 39% on W, 37% on Hf, 25% on Se", "0.92: up, empty, 49% on Hf, 28% on Se, 24% on W", "1.56 (×2): up, empty, 34% on Hf, 33% on Se, 33% on W", "1.84: up, empty, 64% on Hf, 20% on Se, 16% on W", "1.42: down, empty, 38% on Hf, 31% on Se, 31% on W", "1.74 (×2): down, empty, 39% on Se, 39% on W, 22% on Hf", "1.81 (×2): down, empty, 43% on W, 38% on Se, 19% on Hf"], "r²SCAN+rVV10 with spin–orbit coupling": ["0.35: empty", "0.90 (×2): empty", "1.00 (×2): empty", "1.07: empty", "1.15: empty", "1.21: empty", "1.32: empty"]}, "charge_correction_eV": 3.61, "nearest_atoms": ["Hf 0.00 0.00 3.39", "Se 1.67 -0.97 1.73", "Se -0.01 1.94 1.73", "Se -1.68 -0.97 1.73", "W 0.00 0.00 0.07"]}, {"charge": 1, "method": "HSE06", "net_spin_μB": 3, "structure": "One Hf lies 1.82 Å beyond the sheet's outer plane of atoms, in line with a site of W along the normal, with 3 Se at 2.64 Å and 1 W at 3.47 Å.", "largest_moments_μB": ["Hf 2.07", "Se 0.10", "Se 0.10", "Se 0.10", "W 0.07", "W 0.07", "W 0.07"], "Bader_charges_e": ["Hf +1.02"], "one_electron_levels_in_the_gap_eV": {"HSE06": ["0.46 (×2): up, filled, 60% on Hf, 21% on Se, 19% on W", "0.56: up, filled, 57% on Hf, 24% on Se, 19% on W", "1.88 (×2): up, empty, 39% on Se, 38% on W, 24% on Hf", "2.07: up, empty, 34% on Se, 34% on W, 32% on Hf", "1.76: down, empty, 38% on W, 37% on Se, 25% on Hf", "2.00 (×2): down, empty, 47% on W, 46% on Se, 7% on Hf", "2.05 (×2): down, empty, 49% on W, 48% on Se"], "r²SCAN+rVV10 with spin–orbit coupling": ["0.17: filled", "0.23: filled", "0.29: filled", "1.17 (×2): empty", "1.28 (×2): empty", "1.30: empty", "1.36: empty", "1.42: empty"]}, "charge_correction_eV": 0.9, "nearest_atoms": ["Hf 0.00 0.00 3.55", "Se 0.00 1.93 1.74", "Se 1.67 -0.96 1.74", "Se -1.67 -0.96 1.74", "W 0.00 0.00 0.08"], "next_states_found": [{"higher_by_eV": {"HSE06": 0.2}, "net_spin_μB": 1, "structure": "One Hf lies 1.87 Å beyond the sheet's outer plane of atoms, in line with a site of W along the normal, with 3 Se at 2.66 and 2.69 (×2) Å and 1 W at 3.50 Å."}]}, {"charge": 0, "method": "HSE06", "net_spin_μB": 2, "structure": "One Hf lies 1.90 Å beyond the sheet's outer plane of atoms, in line with a site of W along the normal, with 3 Se at 2.67 Å and 1 W at 3.53 Å.", "largest_moments_μB": ["Hf 1.12", "Se 0.09", "Se 0.09", "Se 0.09", "W 0.08", "W 0.08", "W 0.08"], "Bader_charges_e": ["Hf +0.76"], "one_electron_levels_in_the_gap_eV": {"HSE06": ["0.98 (×2): up, filled, 56% on Hf, 24% on Se, 20% on W", "1.02: up, filled, 46% on Hf, 29% on Se, 25% on W", "2.07 (×2): up, empty, 48% on Se, 46% on W, 6% on Hf", "1.24: down, filled, 61% on Hf, 20% on W, 19% on Se"], "r²SCAN+rVV10 with spin–orbit coupling": ["0.59: filled", "0.65: filled", "0.71: filled", "0.83: filled", "1.36: empty"]}, "nearest_atoms": ["Hf 0.00 0.00 3.63", "Se 0.00 1.92 1.77", "Se 1.66 -0.96 1.77", "Se -1.66 -0.96 1.77", "W 0.00 0.00 0.09"], "next_states_found": [{"higher_by_eV": {"HSE06": 0.11}, "net_spin_μB": 4, "structure": "One Hf lies 1.74 Å beyond the sheet's outer plane of atoms, in line with a site of W along the normal, with 3 Se at 2.55, 2.57 and 2.62 Å and 1 W at 3.39 Å."}]}, {"charge": -1, "method": "HSE06", "net_spin_μB": 3, "structure": "One Hf lies 1.81 Å beyond the sheet's outer plane of atoms, in line with a site of W along the normal, with 3 Se at 2.58 (×2) and 2.65 Å and 1 W at 3.45 Å.", "largest_moments_μB": ["Hf 1.03", "W 0.28", "W 0.17", "W 0.16", "Se 0.16", "W 0.15", "Se 0.15"], "Bader_charges_e": ["Hf +0.73"], "one_electron_levels_in_the_gap_eV": {"HSE06": ["1.14 (×2): up, filled, 48% on Hf, 28% on Se, 25% on W", "1.20: up, filled, 42% on Hf, 30% on Se, 28% on W", "1.70: up, filled, 45% on W, 41% on Se, 14% on Hf", "1.34: down, filled, 65% on Hf, 18% on Se, 17% on W"], "r²SCAN+rVV10 with spin–orbit coupling": ["0.53: filled", "0.79: filled", "0.85: filled", "1.17 (×2): filled"]}, "charge_correction_eV": 0.85, "nearest_atoms": ["Hf 0.00 0.00 3.55", "Se 1.65 -1.02 1.85", "Se -0.07 1.94 1.83", "Se -1.70 -0.96 1.77", "W 0.00 0.00 0.10"], "next_states_found": [{"higher_by_eV": {"HSE06": 0.01}, "net_spin_μB": 5, "structure": "One Hf lies 1.68 Å beyond the sheet's outer plane of atoms, in line with a site of W along the normal, with 3 Se at 2.54 Å and 1 W at 3.36 Å."}, {"higher_by_eV": {"HSE06": 0.05}, "net_spin_μB": 1, "structure": "One Hf lies 1.82 Å beyond the sheet's outer plane of atoms, in line with a site of W along the normal, with 3 Se at 2.59 (×2) and 2.63 Å and 1 W at 3.45 Å."}]}], "lowest_neutral_shapes_of_the_search": [{"method": "r²SCAN+rVV10, roughly, in the small cell", "above_the_lowest_eV": 0.0, "net_spin_μB": 2, "structure": "One Hf lies 1.88 Å beyond the sheet's outer plane of atoms, in line with a site of W along the normal, with 3 Se at 2.66 Å and 1 W at 3.53 Å."}, {"method": "r²SCAN+rVV10, roughly, in the small cell", "above_the_lowest_eV": 0.56, "net_spin_μB": 4, "structure": "One Hf lies 2.09 Å beyond the sheet's outer plane of atoms, in a hollow, with 3 Se at 2.75 and 2.77 (×2) Å."}], "the_same_neutral_atoms_as_another_defect": {"lower_by_eV": {"HSE06": 2.81, "r²SCAN+rVV10": 2.81}, "method": "HSE06", "net_spin_μB": 0, "structure": "One Se lies 2.67 Å beyond the sheet's outer plane of atoms, leaning from its nearest atom, with 1 Hf at 2.37 Å. One Hf lies 0.55 Å outwards and 0.56 Å sideways from a site of Se, with 5 Se at 2.37, 2.74 (×2) and 3.27 (×2) Å and 4 W at 2.86 (×2), 3.20 and 3.83 Å."}, "run_times": ["r²SCAN+rVV10 single point in our DFT code (48 atoms): 22 s on 4 vCPUs (AMD EPYC).", "r²SCAN+rVV10 rough relaxations of the search, up to eight in turn, in our DFT code, 18 runs (49 atoms): 190 to 9,317 s each on 4 vCPUs (AMD EPYC 9755).", "relaxations with a learned potential, and not DFT (49 atoms): 3 s on one shared H100.", "r²SCAN+rVV10 single point in our DFT code, 7 runs (108 to 109 atoms): 87 to 343 s each on 16 vCPUs (AMD EPYC 9755, Intel Xeon, Intel Xeon 6975P-C).", "r²SCAN+rVV10 relaxation in our DFT code, 13 runs (109 atoms): 142 to 757 s each on 16 vCPUs (AMD EPYC 9755).", "HSE06 single point in our DFT code (108 atoms): 206 s on 16 vCPUs (Intel Xeon).", "HSE06 relaxation in our DFT code, 12 runs (109 atoms): 18 to 43 s each on one H100.", "r²SCAN+rVV10 search for a lower electronic state in our DFT code, 6 runs (109 atoms): 478 to 1,583 s each on 16 vCPUs (AMD EPYC 9755).", "HSE06 search for a lower electronic state in our DFT code, 6 runs (109 atoms): 42 to 106 s each on one H100.", "screened hybrid single point in our DFT code (108 atoms): 26 s on one H100.", "screened hybrid single point with a search for a lower electronic state in our DFT code, 5 runs (109 atoms): 103 to 197 s each on one H100.", "rev-vdW-DF2 single point in our DFT code (108 atoms): 39 s on 16 vCPUs (Intel Xeon).", "rev-vdW-DF2 relaxation with a search for a lower electronic state in our DFT code, 5 runs (109 atoms): 330 to 745 s each on 16 vCPUs (AMD EPYC 9755).", "r²SCAN+rVV10 spin–orbit single point in our DFT code (108 atoms): 21 s on one H100.", "r²SCAN+rVV10 spin–orbit single point with a search for a lower electronic state in our DFT code, 5 runs (109 atoms): 38 to 128 s each on one H100."]}